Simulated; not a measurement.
{"formula": "Cu2SiS3", "space_group": "Imm2", "property": "spin–orbit splittings at the band edges", "method": {"name": "r²SCAN with spin–orbit coupling", "program": "dft", "known_error": "In our tests on 11 semiconductors with no atom heavier than tellurium, r²SCAN's split-off energies were typically 5% under the measured ones (in Carrier and Wei, arXiv:cond-mat/0403409), while its gaps are usually too narrow, and its spin splittings have had only one test against measurement (Sakano et al., arXiv:1205.3005)."}, "notes": ["The bands, and so the gap, were made self-consistent with spin–orbit coupling, with no atom moved.", "Coordinates of k are in the reciprocal axes of the conventional cell.", "The remaining notes are on the crystal's structure and ground state.", "r²SCAN puts Cu's and Ag's filled d levels too high, so such a compound's gap is typically 0.6 to 1.1 eV too narrow, and can close."], "caution": "Some of these results are doubtful; see the notes after them.", "structure": {"cell": {"a": 3.634, "b": 10.918, "c": 5.274}, "sites": [["Cu", "4d", 0, 0.3368, 0], ["Si", "2a", 0, 0, 0.032], ["S", "2b", 0, 0.5, 0.2756], ["S", "4d", 0, 0.1629, 0.242]], "relaxed_in": "r²SCAN", "starting_structure": "a calculated one from the Open Quantum Materials Database"}, "values": {"r²SCAN_gap_without_the_coupling_eV": 0.41, "r²SCAN_gap_with_the_coupling_eV": 0.41, "valence_top_at": "near k = (0, 0.92, 0)", "conduction_bottom_at": "near k = (0, 0.99, 0.19)", "valence_spin_splitting_meV": 3, "valence_spin_splitting_coefficient_α_eV_Å": 0.12, "conduction_spin_splitting_meV": 0}, "measured": ["Measured on Cu2SiS3 (Cc): band gap 2.56 eV (powder)."], "ground_state": {"method": "r²SCAN", "program": "dft", "energy_above_hull_meV_per_atom": 17, "magnetic_order": "none"}, "notes_on_the_results": {"notes": ["r²SCAN's gap with the coupling, 0.41 eV, is well under HSE06's with spin–orbit coupling, 1.15, which can make the spin splittings many times too large.", "Without the coupling, neither edge is a threefold level that lies clear of the other bands, so no split-off energy is given.", "Spins at the valence edge: the band's two branches lie 3.1 meV apart. The edge lies 0.048 Å⁻¹ from the zone-boundary point k = (0, 1, 0), where time reversal makes them meet, and under 1 meV higher than the band there. Near that point they part by 2αk, with a linear coefficient α of 0.12 eV Å along [1 0 0] and next to nothing across it. The edge was found in a direction in which α is under 0.05 eV Å. The spins keep mostly to one axis, along [0 1 0]. Their component along it makes up 93% of their squared length, with each direction of k weighted by its splitting squared. Rashba's pattern makes up 24% of the spins' squared length, with the same weights.", "Spins at the conduction edge: the band's two branches lie within 1 meV of each other. The edge is a valley away from the k-points at which time reversal makes them meet, so it has no linear coefficient. Of such points the band comes nearest to the edge at the zone-boundary point k = (0, 1, 0), 32 meV higher, near which its branches part by 2αk, with α of 0.06 eV Å along [1 0 0] and next to nothing across it.", "The remaining notes are on the crystal's structure and ground state.", "Another structure of this formula, one from the Materials Project in space group Cc, lies 11 meV per atom below the crystal."]}, "run_times": {"this_property": ["r²SCAN+SOC single point with band energies (6 atoms, 135 k-points, with a search for the band edges over many further k-points): 17 s on 16 vCPUs (AMD EPYC)."]}}